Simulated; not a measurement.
{"formula": "AgZn6Al5", "space_group": "C2/m", "property": "Bader charges", "method": {"name": "r²SCAN, with Bader's analysis of the density", "program": "our DFT code", "known_error": "In our tests on over 100 crystals, our DFT code's and VASP's mean charges of an element differed by 0.01 e in the median, and by about 0.3 e at most, in perchlorates, where our DFT code's match a calculation with all the electrons."}, "notes": ["Sites are numbered by element in the order of the structure's list, and are given only where an element's atoms differ by 0.05 e or more.", "A Bader charge is not an oxidation state: in a salt it's usually smaller, and in an alloy it also counts how the atoms share the space.", "Our own script averages the atoms' charges, and gives any maximum of the density on a bond between two like atoms of a non-metal or metalloid to those atoms.", "Electrons between the atoms, as in an electride, count as an atom's unless the density has a maximum there."], "values": {"mean_charges_e": {"Ag": -0.8, "Zn": -0.31, "Al": 0.53}, "charges_of_unlike_sites_e": {"Al1": 0.51, "Al2": 0.51, "Al3": 0.56}, "mean_basin_volumes_Å3": {"Ag": 19.9, "Zn": 16.1, "Al": 13.6}}, "structure": {"cell": {"a": 9.057, "b": 8.528, "c": 4.844, "beta": 99.46}, "sites": [["Ag", "2a", 0, 0, 0], ["Zn", "4i", 0.2549, 0, 0.759], ["Zn", "8j", 0.2475, 0.3319, 0.7425], ["Al", "2d", 0, 0.5, 0.5], ["Al", "4g", 0, 0.3319, 0], ["Al", "4h", 0, 0.1644, 0.5]], "relaxed_in": "r²SCAN", "starting_structure": "a calculated one from the Alexandria database"}, "ground_state": {"method": "r²SCAN", "program": "our DFT code", "energy_above_hull_meV_per_atom": 47, "magnetic_order": "none"}, "run_times": {"this_property": ["Our DFT code, r²SCAN single point with Bader charges (12 atoms, 500 k-points): 19 s on 16 vCPUs (AMD EPYC)."]}}